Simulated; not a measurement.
{"formula": "NaLa(SO4)2", "space_group": "P-1", "property": "band gap under pressure", "method": {"name": "r²SCAN, from cells of slightly less and more volume with the shape and atoms relaxed, at 0 K", "program": "dft", "known_error": "In our tests of r²SCAN on nine mostly stiff crystals without moments, the gap's dE/d ln V was on average 1.0 eV from the measured one and its dE/dP 7 meV per GPa, though a soft crystal's error per GPa can be many times that."}, "notes": ["The remaining notes are on the crystal's structure and ground state.", "The gap in r²SCAN is typically 20 to 30% too narrow, by our tests."], "caution": "The crystal's structure or ground state is in some doubt; see the notes after the results.", "values": {"gap_slope_with_pressure_meV_per_GPa": 98.9, "gap_slope_with_log_volume_eV": -6.45, "least_direct_gap_slope_with_log_volume_eV": -6.43, "hydrostatic_bulk_modulus_GPa": 65.2}, "structure": {"cell": {"a": 6.449, "b": 6.757, "c": 7.083, "alpha": 87.47, "beta": 88.37, "gamma": 77.68}, "sites": [["Na", "2i", 0.0812, 0.211, 0.1514], ["La", "2i", 0.3787, 0.2719, 0.6769], ["S", "2i", 0.1219, 0.7018, 0.3382], ["S", "2i", 0.3953, 0.8003, 0.8241], ["O", "2i", 0.013, 0.6224, 0.186], ["O", "2i", 0.0389, 0.2374, 0.5106], ["O", "2i", 0.2208, 0.8699, 0.2703], ["O", "2i", 0.2291, 0.9786, 0.8718], ["O", "2i", 0.3037, 0.542, 0.4087], ["O", "2i", 0.2965, 0.6273, 0.7967], ["O", "2i", 0.4398, 0.2515, 0.0313], ["O", "2i", 0.5019, 0.1365, 0.3548]], "relaxed_in": "r²SCAN", "starting_structure": "a calculated one from the Materials Project"}, "ground_state": {"method": "r²SCAN", "program": "dft", "energy_above_hull_meV_per_atom": 0, "band_gap_eV": 5.14, "magnetic_order": "none"}, "notes_on_the_results": {"notes": ["With 2% less and more volume (steps of 0.02 in ln V), and the shape and atoms relaxed, the pressure changes by +1.39 and −1.22 GPa, which is a bulk modulus of 65.2 GPa. Each 1% of volume changes a by 0.21%, b by 0.40% and c by 0.36%, and the angles too.", "The r²SCAN gap changes by +130 meV when squeezed and by −129 meV when stretched, so dE/d ln V is −6.45 eV and dE/dP is 98.9 meV per GPa.", "The least direct gap changes by +129 meV when squeezed and by −128 meV when stretched, so its dE/d ln V is −6.43 eV and its dE/dP is 98.5 meV per GPa.", "The remaining notes are on the crystal's structure and ground state.", "Learned potentials relaxed some other structures of this formula and put them higher, and DFT didn't calculate them, so one may still be lower."]}, "run_times": {"this_property": ["r²SCAN relaxation in a fixed cell, 11 runs (24 atoms, 144 k-points): from 24 s (1 step) to 68 s (6 steps) on 16 vCPUs (AMD EPYC), summing to 8.1 min.", "r²SCAN single point with band energies, 3 runs (24 atoms, 36 k-points, bands at 70 k-points): 14 to 15 s each on 16 vCPUs (AMD EPYC), summing to 43 s.", "Together these used 2.4 vCPU-hours."]}}